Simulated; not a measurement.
{"formula": "(NH4)2VOF4", "space_group": "Pna2_1", "property": "surface energy and band edges", "of": {"face": "(1 1 0)", "termination": "H (out of NH2O), with NHO (out of NH2O) at 0.98 Å and HF at 1.16 Å beneath it as cut"}, "method": {"name": "r²SCAN+U+rVV10 (U = 1 eV on V) on a slab, with HSE06 for the band edges that are marked so", "program": "dft", "known_error": "Magnets with a gap are untested, and on ten faces of other crystals ionisation energies were on average 0.8 eV too low in r²SCAN and 0.4 eV off in HSE06, and up to 1.7 and 1.1 too low. No slab in those tests had a U."}, "notes": ["The slab was started in the crystal's magnetic order, and no other was tried at the face.", "The band edges are the crystal's own, and leave out the face's states in the gap.", "Layers, chains or molecules can stay where the learned potential left them, with forces under the limit, so the outer atoms' moves are unsure.", "The moments are sizes, for each element's outermost atoms, however deep those lie. Each is within a sphere whose radius is about 0.4 of its atom's shortest bond, so a change in that bond at the face changes the value by that alone.", "The cut isn't flat, but goes round some atoms.", "In the slab's middle, the orbitals that have a U started from the crystal's own filling. Near its faces they went on from a thinner slab's, which had started from that too. The free atoms were slightly shaken. The outer ions' other fillings weren't searched, and one may lie lower.", "The slab is bare and stoichiometric. A learned potential (PET-OMat) chose its cut and starting positions, from which r²SCAN+U+rVV10 relaxed it, with its middle held. A reconstruction may have been missed.", "The remaining notes are on the crystal's structure and ground state.", "r²SCAN+U+rVV10 can choose the wrong magnetic order, or give one to a crystal that really has none.", "A U can give moments to a compound with one d electron that really has none, as it does the metal SrVO₃, and VO₂, whose ions really pair."], "caution": "Some of these results are doubtful; see the notes after them.", "values": {"surface_energy_J_per_m2": 0.31, "ionisation_energy_eV": 5.13, "electron_affinity_eV": 2.86, "ionisation_energy_hse06_eV": 6.33, "electron_affinity_hse06_eV": 2.23, "gap_at_face_eV": 1.49, "filled_surface_states_above_valence_top_eV": 0.58, "empty_surface_states_below_conduction_bottom_eV": 0.2, "tensile_surface_stress_averaged_over_directions_N_per_m": 0.1, "outer_atoms_move_out_from_slab_middle_A": {"H": -0.24}, "moment_within_spheres_of_topmost_atoms_μB": {"V": 0.73}, "their_moment_within_spheres_in_the_crystal_μB": {"V": 0.73}}, "structure": {"cell": {"a": 7.562, "b": 11.701, "c": 5.7}, "sites": [["N", "4a", 0.0079, 0.233, 0], ["N", "4a", 0.1599, 0.4103, 0.4927], ["H", "4a", 0.0259, 0.7784, 0.6734], ["H", "4a", 0.0384, 0.1555, 0.9281], ["H", "4a", 0.0483, 0.3685, 0.5475], ["H", "4a", 0.092, 0.7282, 0.4069], ["H", "4a", 0.1138, 0.2876, -0.0068], ["H", "4a", 0.1531, 0.4236, 0.3149], ["H", "4a", 0.1735, 0.488, 0.5783], ["H", "4a", 0.2286, 0.8621, 1.0232], ["V", "4a", 0.1683, 0.0709, 0.5145], ["O", "4a", 0.2006, 0.6333, 0.1984], ["F", "4a", -0.0028, 0.1898, 0.4701], ["F", "4a", 0.0055, 1.0112, 0.7554], ["F", "4a", 0.2118, 0.6107, 0.7331], ["F", "4a", 0.221, 0.4229, 1.0037]], "relaxed_in": "r²SCAN+U+rVV10 (U = 1 eV on V)", "starting_structure": "a calculated one from the Materials Project", "slab": {"atoms": 192, "thickness_A": 19.1, "surface_cell": {"a": 5.7, "b": 13.93, "gamma": 90.0}}}, "ground_state": {"method": "r²SCAN+U+rVV10", "program": "dft", "energy_above_hull_meV_per_atom": 8, "magnetic_order": "ferromagnetic", "kind_of_order_is_decided_in_this_method": false}, "notes_on_the_results": {"notes": ["Relaxing moves H atoms by up to 1.0 Å, so the values are of a face that has rearranged, and may no longer end as it was cut.", "In HSE06 the crystal and the slab may have their open shells in different states, so its band edges are less sure.", "The cut breaks only long contacts and hydrogen bonds, 2.5 H–F (1.78 Å) and 7.6 H···O (1.82 to 2.07 Å) per nm², for the two new faces together.", "The remaining notes are on the crystal's structure and ground state.", "The magnetic order is undecided, since the lowest states are too close to rank with confidence."]}, "run_times": {"this_property": ["The learned potential PET-OMat, first guess at the structure, which DFT may not use (64 atoms): 26 s on 4 vCPUs (AMD EPYC).", "The learned potential PET-OMat, screening and relaxations of candidate slabs, 6 runs: from 8 s (at most 96 atoms) to 38 min (at most 200 atoms, 11 faces) on 16 vCPUs, summing to 55 min.", "r²SCAN+U+rVV10 relaxation in a fixed cell, 9 runs (spin-polarised): from 89 s (64 atoms, 32 k-points, 5 steps) to 11 min (192 atoms, 6 k-points, cell with vacuum, 8 steps) on 16 vCPUs (Intel Xeon), summing to 36 min.", "r²SCAN+U+rVV10 single point, 12 runs (spin-polarised): from 23 s (64 atoms, 6 k-points, cell with vacuum) to 3.6 min (192 atoms, 8 k-points, cell with vacuum) on 16 vCPUs (Intel Xeon), summing to 18 min.", "r²SCAN+U+rVV10 single point with band energies, 4 runs (spin-polarised): from 29 s (64 atoms, 18 k-points, bands at 1 k-point) to 14 min (192 atoms, 8 k-points, bands at 22 k-points, cell with vacuum) on 16 vCPUs (Intel Xeon), summing to 28 min.", "HSE06 single point with band energies (64 atoms, 18 k-points, bands at 2 k-points, spin-polarised): 2.5 min on 16 vCPUs (Intel Xeon).", "HSE06 single point, 2 runs (spin-polarised, cell with vacuum): 16 min (64 atoms, 6 k-points) and 58 min (128 atoms, 3 k-points) on 16 vCPUs (Intel Xeon).", "HSE06 single point (128 atoms, 6 k-points, spin-polarised, cell with vacuum): 44 min on 32 vCPUs (AMD EPYC).", "Together these used 80 vCPU-hours.", "These runs were for 3 cuts of its faces together."]}}